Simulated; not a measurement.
{"formula": "La3BiNSe", "space_group": "P2_1/m", "property": "relaxed structure and formation energy", "method": {"name": "r²SCAN+rVV10", "program": "dft"}, "notes": ["The values with spin–orbit coupling rest on a further run, with no atom moved. All the others leave it out.", "The hull is built from a list of measured and predicted phases of these elements, in the same method. Most of those were relaxed by a learned potential and then loosely by DFT, which in a few left the potential's cell as it was.", "Without spin–orbit coupling, which lowers free atoms of Tl, Pb, Bi and Po, the cohesive energy is too high.", "The states at the Fermi level are averaged over about 0.1 eV.", "A label such as La1 counts that element's sites, in the structure's order.", "The formation energy is relative to double hcp La, rhombohedral Bi, N₂ molecules and trigonal Se.", "Our list of phases has no other structure of this formula, so none was compared."], "values": {"formation_energy_eV_per_atom": -1.654, "energy_above_hull_meV_per_atom": 117, "cohesive_energy_eV_per_atom": 5.44, "band_gap_eV": 0.0, "states_at_fermi_level_per_eV_per_atom": 0.49, "unenhanced_sommerfeld_coefficient_mJ_per_K2_per_mol_of_atoms": 1.15, "density_g_per_cm3": 6.41, "volume_Å3_per_atom": 31.04, "magnetic_order": "none", "formation_energy_with_spin_orbit_eV_per_atom": -1.651, "band_gap_with_spin_orbit_eV": 0.0, "states_at_fermi_level_with_spin_orbit_per_eV_per_atom": 0.49, "dimensions_of_bonding": 3, "is_polar": false, "nearest_neighbours_Å": {"La–N": 2.24, "La–Se": 3.01, "La–Bi": 3.21}, "neighbours": {"La1": "3 Se (1 at 3.01 and 2 at 3.06 Å) and 2 Bi at 3.21 Å [LaSe₃, with angles of 87 and 90°]", "La2": "3 N (1 at 2.35 and 2 at 2.46 Å), 1 Se at 3.28 Å, 2 Bi at 3.62 Å and 5 La (2 at 3.64, 1 at 3.78 and 2 at 3.89 Å)", "La3": "1 N at 2.24 Å, 2 Se at 3.11 Å, 3 Bi (2 at 3.34 and 1 at 3.54 Å) and 3 La (1 at 3.78 and 2 at 3.89 Å)", "Bi": "7 La at 3.21 to 3.62 Å", "N": "4 La (1 at 2.24, 1 at 2.35 and 2 at 2.46 Å)", "Se": "6 La at 3.01 to 3.28 Å [SeLa₆ octahedron, angles 75 to 99°]"}, "lowest_mixture_of_other_formulas": [{"formula": "La2BiN", "space_group": "P4/nmm", "share_of_atoms": 0.667, "formation_energy_eV_per_atom": -1.521, "structure_is_from": "the Materials Project"}, {"formula": "LaSe", "space_group": "Fm-3m", "share_of_atoms": 0.333, "formation_energy_eV_per_atom": -2.274, "structure_is_from": "the Materials Project"}], "energy_above_that_mixture_meV_per_atom": 117}, "structure": {"cell": {"a": 9.17, "b": 4.342, "c": 9.555, "beta": 101.76}, "sites": [["La", "2e", 0.0778, 0.25, 0.3277], ["La", "2e", 0.3382, 0.25, 0.9812], ["La", "2e", 0.6032, 0.25, 0.3406], ["Bi", "2e", 0.6788, 0.25, 0.7189], ["N", "2e", 0.5875, 0.25, 0.1036], ["Se", "2e", 0.1519, 0.25, 0.6494]], "relaxed_in": "r²SCAN+rVV10", "before_relaxation": {"source": "a calculated one from the Alexandria database", "space_group": "P2_1/m", "cell": {"a": 9.234, "b": 4.362, "c": 9.67, "beta": 101.1}, "sites": [["La", "2e", 0.0822, 0.25, 0.3425], ["La", "2e", 0.3413, 0.25, 0.9836], ["La", "2e", 0.6048, 0.25, 0.3377], ["Bi", "2e", 0.6791, 0.25, 0.7184], ["N", "2e", 0.5858, 0.25, 0.1015], ["Se", "2e", 0.1522, 0.25, 0.6585]]}}, "notes_on_the_results": {"notes": ["DFT reaches this structure both by itself and after a learned potential has taken the relaxation's first steps. No distortion of lower symmetry was looked for, except any that an order of spins or orbitals brings, so the crystal may be unstable against one.", "Through its 3 Se, La1 shares edges with 3 La, and corners with 9 La (La–Se–La 90 to 174°). Through its 3 N and 1 Se, La2 shares edges with 4 La, and corners with 6 La (La–N/Se–La 99 to 162°). Through its 1 N and 2 Se, La3 shares edges with 3 La, and corners with 7 La (La–N/Se–La 89 to 174°). That count leaves out Bi.", "No lower state came from starting with parallel or opposed spins."], "on_the_method": {"known_error": "On compounds with a large volume per atom in our tests, it missed measured formation enthalpies by 0.06 eV per atom and volumes by 1.7% on average. Its competing phases and elements may have used any of our builds. Put on one zero, their energies agreed within 0.13 meV per atom in nine of ten, but about one magnetic run in fifty ended in another state."}}, "run_times": {"relaxation_and_ground_state": ["The learned potential PET-MAD, first guess at the structure, which DFT may not use (12 atoms): 14 s on 4 vCPUs (AMD EPYC).", "r²SCAN+rVV10 single point, 2 runs (12 atoms, 24 k-points, spin-polarised): 46 to 50 s each on 4 vCPUs (Intel Xeon).", "r²SCAN+rVV10 single point, 13 runs: from 6 s (12 atoms, 100 k-points, light settings) to 1.8 min (24 atoms, 48 k-points, spin-polarised, light settings) on 16 vCPUs, summing to 6.0 min.", "r²SCAN+rVV10 relaxation, 2 runs (12 atoms, 7 steps): 19 s (36 k-points) and 33 s (100 k-points) on 16 vCPUs (Intel Xeon).", "r²SCAN+rVV10 single point with band energies (12 atoms, 140 k-points, bands at 184 k-points): 38 s on 16 vCPUs (Intel Xeon).", "r²SCAN+rVV10 single point with density of states (12 atoms, 48 k-points, 384-point k-mesh for the density of states): 30 s on 16 vCPUs (Intel Xeon).", "r²SCAN+rVV10+SOC single point with density of states (12 atoms, 48 k-points, 384-point k-mesh for the density of states): 79 s on 16 vCPUs (Intel Xeon).", "Together these used 2.6 vCPU-hours."]}}